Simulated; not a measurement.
{"formula": "YCo2B2", "space_group": "P-1", "property": "magnetic ground state among collinear orders", "method": {"name": "r²SCAN", "program": "dft", "known_error": "On metals of V to Ni other than oxides and halides in our tests, it told rightly whether a magnet has a net moment or is an antiferromagnet in 82 of 96, made strong magnets' net moments 14% too large on average, and gave moments to 13 of 22 that have no magnetic order. Its competing phases and elements may have used any of our builds. Put on one zero, their energies agreed within 0.13 meV per atom in nine of ten, but about one magnetic run in fifty ended in another state."}, "notes": ["The moments are spins alone, and a site's is that within a sphere whose radius is about 0.4 of its atom's shortest bond.", "A label such as Co1 counts that element's sites, in the structure's order.", "r²SCAN puts the magnetic metals Cr, Fe and Co too low in energy beside many of their compounds, so one that has been made can seem unstable, most of all where that element is among its competing phases.", "Plain r²SCAN's moments in the antiferromagnetic metals that we tested were about right where the measured ones are large, but 1 to 2 μB too high where those are about 2 μB or less. Plain r²SCAN also gives moments, small or large, to many metals that have no magnetic order."], "caution": "Some of these results are doubtful; see the notes after them.", "values": {"magnetic_order": "antiferromagnetic", "kind_of_order_is_decided_in_this_method": true, "net_moment_μB_per_formula_unit": 0.0, "site_moments_μB": {"Co1": [0.16, -0.16], "Co2": [0.72, -0.72], "Co3": [0.71, -0.71], "Co4": [0.11, -0.11]}, "list_of_orders": [{"order": "the ground state's order (spins opposed in all of the Co2–Co3 pairs at 3.59 Å and none at 5.73 Å)", "energy_meV_per_magnetic_atom": -12.0}, {"order": "spins opposed in all of the Co2–Co3 pairs at 3.59 Å and all at 5.73 Å", "energy_meV_per_magnetic_atom": -7.5}, {"order": "spins opposed in half of the Co2–Co3 pairs at 3.59 Å and none at 5.73 Å (0.5 μB on Co)", "energy_meV_per_magnetic_atom": -5.5}, {"order": "spins opposed in half of the Co2–Co3 pairs at 3.59 Å and all at 5.73 Å (0.5 μB on Co)", "energy_meV_per_magnetic_atom": -4.9}, {"order": "parallel spins (0.5 μB on Co)", "energy_meV_per_magnetic_atom": 0}]}, "structure": {"cell": {"a": 5.586, "b": 6.426, "c": 6.634, "alpha": 85.93, "beta": 88.15, "gamma": 89.11}, "sites": [["Y", "2i", 0.1149, 0.4869, 0.2564], ["Y", "2i", 0.362, 0.9797, 0.2447], ["Co", "2i", 0.1061, 0.889, 0.8801], ["Co", "2i", 0.2038, 0.1712, 0.6202], ["Co", "2i", 0.353, 0.7147, 0.6276], ["Co", "2i", 0.3939, 0.3948, 0.8802], ["B", "2i", 0.0587, 0.886, 0.5704], ["B", "2i", 0.1487, 0.1854, 0.9224], ["B", "2i", 0.3614, 0.6923, 0.93], ["B", "2i", 0.4275, 0.4093, 0.5815]], "relaxed_in": "r²SCAN", "starting_structure": "a guess, made by putting other elements into another crystal's structure, and relaxing or resizing it with learned potentials"}, "ground_state": {"method": "r²SCAN", "program": "dft", "energy_above_hull_meV_per_atom": 45}, "notes_on_the_results": {"notes": ["By their coarse meshes of k-points, the list's energies can be several meV off.", "The crystal lies 45 meV per atom above another structure of this formula, a measured one (COD 1511008) in space group I4/mmm.", "Spins are parallel out to 3.03 Å, and opposed in all of the Co2–Co3 pairs at 3.61 Å and in all of the Co2–Co2 pairs at 3.67 Å. That leaves out the Co atoms with smaller moments.", "This is the lowest state found from 34 collinear starts. The list's distances and energies, per magnetic atom, are from rougher runs with fewer k-points, on the structure relaxed from parallel spins. With the two compared states relaxed and with the full k-points, this state lies 12.9 meV per magnetic atom below parallel spins. The list leaves out further states, from −3.1 up. The atoms that count as magnetic here are half of the Co."]}}